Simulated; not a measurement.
{"formula": "SrSnBi4", "space_group": "C2/m", "property": "relaxed structure and formation energy", "method": {"name": "r²SCAN+rVV10", "program": "dft"}, "notes": ["A learned potential took the relaxation's first steps, and DFT finished it. No distortion of lower symmetry was looked for, except any that an order of spins or orbitals brings, so the crystal may be unstable against one.", "The values with spin–orbit coupling rest on a further run, with no atom moved. All the others leave it out.", "The hull is built from a list of measured and predicted phases of these elements, in the same method. Most of those were relaxed by a learned potential and then loosely by DFT, which in a few left the potential's cell as it was.", "Without spin–orbit coupling, which lowers free atoms of Tl, Pb, Bi and Po, the cohesive energy is too high.", "The states at the Fermi level are averaged over about 0.1 eV.", "A label such as Bi1 counts that element's sites, in the structure's order.", "The formation energy is relative to fcc Sr (ferromagnetic in r²SCAN+rVV10, unlike the real metal; the moments lower that metal by about 8 meV per Sr atom), grey Sn and rhombohedral Bi.", "Our list of phases has no other structure of this formula, so none was compared."], "structure": {"cell": {"a": 16.198, "b": 8.127, "c": 6.483, "beta": 108.88}, "sites": [["Sr", "4i", 0.1994, 0, 0.2877], ["Sn", "4i", 0.4314, 0, 0.6715], ["Bi", "4g", 0, 0.2084, 0], ["Bi", "4i", 0.2945, 0, 0.8984], ["Bi", "8j", 0.1218, 0.1975, 0.6824]], "relaxed_in": "r²SCAN+rVV10", "before_relaxation": {"source": "a calculated one from the Alexandria database", "space_group": "C2/m", "cell": {"a": 16.479, "b": 8.148, "c": 6.57, "beta": 109.22}, "sites": [["Sr", "4i", 0.201, 0, 0.2885], ["Sn", "4i", 0.4335, 0, 0.6651], ["Bi", "4g", 0, 0.2037, 0], ["Bi", "4i", 0.2967, 0, 0.8978], ["Bi", "8j", 0.1214, 0.1993, 0.6852]]}}, "values": {"formation_energy_eV_per_atom": -0.242, "energy_above_hull_meV_per_atom": 121, "cohesive_energy_eV_per_atom": 2.84, "band_gap_eV": 0.0, "states_at_fermi_level_per_eV_per_atom": 0.34, "unenhanced_sommerfeld_coefficient_mJ_per_K2_per_mol_of_atoms": 0.8, "density_g_per_cm3": 8.57, "volume_Å3_per_atom": 33.65, "magnetic_order": "none", "formation_energy_with_spin_orbit_eV_per_atom": -0.24, "band_gap_with_spin_orbit_eV": 0.0, "states_at_fermi_level_with_spin_orbit_per_eV_per_atom": 0.38, "dimensions_of_bonding": 3, "is_polar": false, "nearest_neighbours_Å": {"Sn–Bi": 3.03, "Bi–Bi": 3.14, "Sr–Bi": 3.36}, "neighbours": {"Sr": "12 Bi at 3.36 to 4.25 Å and 1 Sn at 3.78 Å", "Sn": "5 Bi (1 at 3.03, 2 at 3.14 and 2 at 3.28 Å), 1 Sn at 3.62 Å and 1 Sr at 3.78 Å", "Bi1": "2 Sn at 3.14 Å, 3 Bi (2 at 3.28 and 1 at 3.39 Å) and 2 Sr at 3.59 Å", "Bi2": "1 Sn at 3.03 Å, 6 Bi (2 at 3.14, 2 at 3.59 and 2 at 3.96 Å) and 4 Sr (1 at 3.36, 1 at 3.76 and 2 at 4.25 Å)", "Bi3": "5 Bi at 3.14 to 3.89 Å, 1 Sn at 3.28 Å and 3 Sr (1 at 3.58, 1 at 3.76 and 1 at 4.05 Å) [1 more Sn at 3.93 Å]"}, "lowest_mixture_of_other_formulas": [{"formula": "SrBi2", "space_group": "P2_1/m", "share_of_atoms": 0.5, "formation_energy_eV_per_atom": -0.726, "structure_is_by_analogy": true}, {"formula": "Bi", "share_of_atoms": 0.333}, {"formula": "Sn", "share_of_atoms": 0.167}], "energy_above_that_mixture_meV_per_atom": 121}, "notes_on_the_results": {"notes": ["No moments survive from a start with parallel spins."], "on_the_method": {"known_error": "On compounds with a large volume per atom in our tests, it missed measured formation enthalpies by 0.06 eV per atom and volumes by 1.7% on average. Its competing phases and elements may have used any of our builds. Put on one zero, their energies agreed within 0.13 meV per atom in nine of ten, but about one magnetic run in fifty ended in another state."}}, "run_times": {"relaxation_and_ground_state": ["The learned potential PET-MAD, first guess at the structure, which DFT may not use (12 atoms): 15 s on 4 vCPUs (AMD EPYC).", "r²SCAN+rVV10 single point (12 atoms, 24 k-points, spin-polarised): 29 s on 4 vCPUs (Intel Xeon).", "r²SCAN+rVV10 single point, 3 runs (12 atoms): from 6 s (84 k-points, light settings) to 34 s (240 k-points) on 16 vCPUs, summing to 53 s.", "r²SCAN+rVV10 relaxation (12 atoms, 120 k-points, 10 steps): 41 s on 16 vCPUs (Intel Xeon).", "r²SCAN+rVV10 single point with band energies (12 atoms, 120 k-points, bands at 185 k-points): 26 s on 16 vCPUs (Intel Xeon).", "r²SCAN+rVV10 single point with density of states (12 atoms, 48 k-points, 384-point k-mesh for the density of states): 12 s on 16 vCPUs (AMD EPYC).", "r²SCAN+rVV10+SOC single point with density of states (12 atoms, 48 k-points, 384-point k-mesh for the density of states): 36 s on 16 vCPUs (AMD EPYC).", "Together these used 48 vCPU-minutes."]}}